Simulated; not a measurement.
{"what": "The least recoil energy that knocks Cl off a surface, as in sputtering and in the ion step of plasma atomic layer etching", "surface": "bare Al(111), then modified (added Cl: 6 in the cell, or 7.3 per nm²)", "kick": "It's given to the Cl atom, along the outward normal.", "series": "Other records change the material, its ending, the modifier, its coverage, the kicked atoms or the angle.", "method": "Born–Oppenheimer molecular dynamics in plane-wave PAW DFT, with r²SCAN in VASP, a cutoff of 400 eV and no dipole correction. It has a shifted 2×2 mesh, Gaussian smearing of 0.2 eV, whose free energy it follows, and the PAW files Al and Cl.", "search": "The kicked atoms are given one common velocity, and the rest start still, at 0 K. Velocity Verlet moves them on VASP's forces, with no thermostat and a time step that keeps each move under about 0.1 Å. As bonds stretch, the electrons are solved again from spin-polarised starts, and a lower state is taken. A trial near the threshold then goes back to about where that state became the lower. The energy that it still gains is added to the outward motion of the kicked atoms and their ligands. A trial ends once the leading atom has turned back, or has come clear, with whatever it carries, by 2.5 Å more than the covalent radii's sum and at least 4 Å, or by 0.8 Å less once it's over the whole slab and pulled by under 0.2 eV/Å. One that does neither in 1.6 ps or 700 steps, or that nears the slab's next image, counts as not leaving. One that is clear counts as leaving if it has energy to spare. That is its kinetic energy along the normal, less the binding that remains and the numerical drift of the total energy, of which a hot molecule, or one with atoms that weren't kicked, is charged only its rise's share. The binding comes from the slab and the fragment calculated apart, each neutral and as it stands. Kicks are tried until one that takes it off and one that doesn't lie within 6%. That assumes that a stronger kick never does less, which can fail where the atom runs into others or can take them with it. Where that seemed likely, a weaker kick was tried too.", "limits": "This is one site and one direction, and counts only the first flight. What leaves is taken to be neutral, and the electrons stay in their lowest state that was found. Their total spin is free to change, which a real flight may be too quick for, and would then cost more. There are no vibrations, which would spread the threshold, and no spin–orbit coupling, which would lower it for a heavy open-shell atom. It isn't the ion energy at which sputtering begins, since an ion passes on only part of its energy, and that has to be turned outwards.", "check_against_measurements": "Three thresholds in r²SCAN were checked against electron-beam damage. A threshold's largest part is the energy to free an atom, which was checked by 24 elements' cohesive energies, without zero-point or spin–orbit terms. In r²SCAN those are a mean of 0.36 eV (6%) off, and the differences between elements 0.51 eV (25%), of which 94% have the right sign. The three thresholds meet the marks that were set beforehand, but those differences miss theirs, of 20%, so a comparison between elemental solids is rough. Its bonds to other elements weren't checked.", "slab": "Al₆₀Cl₆, over 83 Å². The slab was cut from the bulk crystal, with 5 atomic layers. The lowest 2 are held at the bulk's places. The modified layer is the lowest, in r²SCAN+rVV10 in our DFT code, of those that learned potentials proposed after 9,206 trial structures. A plasma leaves a layer that is less ordered, and often thicker. Its lattice is r²SCAN+rVV10's, from our DFT code. Its free atoms were relaxed in r²SCAN in VASP, to a largest force of 0.04 eV/Å.", "threshold_in_r²SCAN": {"eV": 6.39, "between_eV": [6.314, 6.661], "found": "where the spare energy vanishes, by interpolation", "the_Cl_leaves_just_above_it_as": "Cl", "ratio_to_the_frozen_removal_energy": 1.27}, "the_kicked_atoms": {"about": "In r²SCAN, before the kick. Bonds are judged by distance, up to 1.25 times the covalent radii's sum, but none is counted between a compound's cations, and only one for an H on a non-metal. Bader's charges scatter by about 0.1 e between like atoms.", "kicked_mass_Da": 35.5, "depth_of_the_Cl_under_the_highest_atom_Å": 0.0, "bonds_to_the_rest_Å": {"Cl–Al": [2.08]}, "Bader_charges_e": {"the_kicked_Cl": -0.8, "mean_of_the_atoms_that_hold_it": {"Al": 2.38}}}, "frozen_removal_energy": {"about": "The energy to take the kicked atoms far away with every atom frozen, theirs and the slab's, as single points on the r²SCAN structure. The slab and the free atoms are each neutral, and each the lowest that a few starting spins led to. The other methods start from r²SCAN's electronic states, and only rVV10 has long-range dispersion. Nothing relaxes, so it's more than a desorption energy.", "eV": {"r²SCAN": 5.05, "r²SCAN+rVV10": 5.39, "PBEsol": 5.27, "RPBE": 4.91}, "the_methods": "agree that it costs energy", "spread_eV": 0.48, "spread_%_of_r²SCAN's": 9.5, "moments_in_r²SCAN_μB": {"free Cl": 1, "the slab that is left": 0.75}, "note": "The slab that is left has 0.0 μB in PBEsol and 0.0 μB in RPBE."}, "trials_in_r²SCAN": [{"kick_eV": 6.314, "outcome": "Cl comes clear, but would fall back", "after_fs": 102, "steps_calculated": 38, "highest_rise_Å": 3.27, "kinetic_energy_along_the_normal_eV": 0.59, "binding_that_remains_eV": 0.77, "spare_eV": -0.14, "gained_by_changes_of_spin_state_eV": 0.01, "drift_of_the_total_energy_%_of_the_kick": -0.6}, {"kick_eV": 6.661, "outcome": "Cl leaves", "after_fs": 89, "steps_calculated": 37, "highest_rise_Å": 3.28, "kinetic_energy_along_the_normal_eV": 1.14, "binding_that_remains_eV": 0.61, "spare_eV": 0.52, "gained_by_changes_of_spin_state_eV": 0.01, "drift_of_the_total_energy_%_of_the_kick": 0.1}, {"kick_eV": 7.364, "outcome": "Cl leaves", "after_fs": 74, "steps_calculated": 36, "highest_rise_Å": 3.2, "kinetic_energy_along_the_normal_eV": 2.05, "binding_that_remains_eV": 0.54, "spare_eV": 1.5, "gained_by_changes_of_spin_state_eV": 0.02, "drift_of_the_total_energy_%_of_the_kick": 0.1}], "the_slowest_flight_that_left": {"about": "In r²SCAN, after the kick of 6.661 eV. The rise, the kinetic energy and the pull are along the normal, for the centre of mass of the kicked atoms with any ligands that hung on them, less any that have broken away. Their moment is that within the PAW spheres, which hold only part of it.", "columns": ["fs", "rise_Å", "kinetic_energy_eV", "the_cell's_potential_energy_eV", "pull_back_eV_per_Å", "moment_μB"], "rows": [[9.02, 0.52, 5.54, 1.08, 3.01, 0.0], [19.54, 1.06, 3.98, 2.46, 2.69, 0.0], [32.09, 1.59, 2.72, 3.54, 2.05, 0.0], [44.57, 2.03, 1.99, 4.2, 1.29, 0.32], [62.09, 2.56, 1.48, 4.69, 0.71, 0.41], [78.56, 3.01, 1.23, 4.9, 0.42, 0.43]], "hardest_pull_eV_per_Å": 3.06, "at_a_rise_of_Å": 0.61, "as_Cl_comes_clear": {"angle_from_the_normal_deg": 4, "kinetic_energy_of_its_sideways_motion_eV": 0.01, "kinetic_energy_of_the_slab_eV": 0.71, "largest_move_of_an_atom_of_the_slab_Å": 0.58}}, "least_energy_of_a_particle_that_could_give_the_kick": {"about": "By the kinematics of one elastic head-on collision, from the r²SCAN threshold. They hold only for one direct hit from behind the atom, as by an electron that has crossed a thin foil, and aren't thresholds for a plasma's ions.", "an_ion_eV": {"He": 17.5, "Ne": 6.91, "Ar": 6.41, "Kr": 7.65, "Xe": 9.54}, "an_electron_keV": 94.5}, "tests_of_the_method": {"The frozen removal energy in r²SCAN on a shifted 4×4 mesh": {"eV": 5.05, "difference_eV": 0.0, "difference_%": 0.0}, "The frozen removal energy in r²SCAN with harder or semicore PAW files at 600 eV": {"eV": 5.08, "difference_eV": 0.03, "difference_%": 0.6}}, "structure": {"about": "In Å, with atoms counted from 0.", "cell": [[9.77, 0.0, 0.0], [-4.885, 8.461, 0.0], [0.0, 0.0, 29.0]], "symbols": ["Al", "Al", "Al", "Al", "Al", "Al", "Al", "Al", "Al", "Al", "Al", "Al", "Al", "Al", "Al", "Al", "Al", "Al", "Al", "Al", "Al", "Al", "Al", "Al", "Al", "Al", "Al", "Al", "Al", "Al", "Al", "Al", "Al", "Al", "Al", "Al", "Al", "Al", "Al", "Al", "Al", "Al", "Al", "Al", "Al", "Al", "Al", "Al", "Al", "Al", "Al", "Al", "Al", "Al", "Al", "Al", "Al", "Al", "Al", "Al", "Cl", "Cl", "Cl", "Cl", "Cl", "Cl"], "positions": [[-1.628, 2.82, 2.0], [-1.628, 5.64, 2.0], [-4.071, 7.051, 2.0], [0.814, 1.41, 2.0], [0.814, 4.23, 2.0], [3.256, 0.0, 2.0], [3.256, 2.82, 2.0], [3.256, 5.64, 2.0], [0.814, 7.051, 2.0], [5.699, 1.41, 2.0], [5.699, 4.23, 2.0], [8.141, 0.0, 2.0], [-0.814, 1.41, 4.303], [-0.814, 4.23, 4.303], [-3.256, 5.64, 4.303], [1.628, 0.0, 4.303], [1.628, 2.82, 4.303], [-0.814, 7.051, 4.303], [4.071, 1.41, 4.303], [4.071, 4.23, 4.303], [1.628, 5.64, 4.303], [6.513, 0.0, 4.303], [6.513, 2.82, 4.303], [4.071, 7.051, 4.303], [0.004, -0.001, 6.704], [-0.002, 2.8, 6.694], [-2.45, 4.189, 6.65], [-2.462, 7.05, 6.67], [2.431, 1.407, 6.715], [-0.005, 5.609, 6.685], [4.855, -0.015, 6.651], [4.855, 2.803, 6.684], [2.431, 4.203, 6.669], [2.437, 7.033, 6.663], [7.328, 1.393, 6.675], [4.871, 5.626, 6.662], [-4.075, 7.013, 9.024], [0.82, 1.413, 9.148], [-1.587, 2.813, 9.088], [-1.654, 5.632, 8.996], [3.235, 0.041, 9.102], [0.82, 4.188, 9.08], [0.813, 7.034, 8.978], [5.701, 1.398, 9.002], [3.229, 2.826, 9.173], [3.257, 5.602, 9.007], [8.139, -0.021, 8.999], [5.678, 4.232, 9.021], [-3.22, 5.637, 11.525], [1.59, -0.092, 11.381], [-0.863, 1.348, 11.389], [-4.925, 5.702, 15.051], [-0.773, 7.037, 11.294], [-0.772, 4.313, 11.356], [1.647, 5.706, 11.285], [6.504, 0.028, 11.333], [4.146, 1.438, 11.405], [4.111, 4.27, 11.51], [4.071, 7.05, 11.415], [6.494, 2.833, 11.298], [2.605, 1.062, 13.155], [-0.254, 2.892, 13.115], [-2.925, 5.606, 14.188], [-4.88, 5.484, 17.123], [3.924, 7.514, 14.368], [-6.024, 4.063, 14.11]], "held_atoms": [0, 1, 2, 3, 4, 5, 6, 7, 8, 9, 10, 11, 12, 13, 14, 15, 16, 17, 18, 19, 20, 21, 22, 23], "kicked_atoms": [63], "direction_of_the_kick": [0, 0, 1], "moves_of_over_0.2_Å_by_the_end_of_the_trial_at_6.661_eV": {"Al 51": [0.02, -0.05, 0.58], "Cl 62": [-0.13, -0.01, 0.5], "Cl 63": [-0.02, 0.12, 3.28], "Cl 64": [0.07, -0.12, 0.49], "Cl 65": [0.08, 0.08, 0.53]}}, "run_times": ["r²SCAN relaxation in VASP (66 atoms): 1,093 s on 32 vCPUs (AMD EPYC).", "single point in VASP (r²SCAN), 10 runs (61 to 66 atoms): 179 to 2,087 s each on 32 vCPUs (AMD EPYC, Intel Xeon).", "single points of a free atom or molecule in VASP, in several spin states (r²SCAN), 3 runs (1 to 5 atoms): 31 to 324 s each on 16 vCPUs (AMD EPYC).", "a leg of a r²SCAN trajectory in VASP, 3 runs (66 atoms): 1,676 to 5,047 s each on 32 vCPUs (AMD EPYC).", "single points in VASP (r²SCAN, r²SCAN+rVV10, PBEsol, RPBE), 2 runs (65 to 66 atoms): 242 to 616 s each on 32 vCPUs (AMD EPYC, Intel Xeon).", "single points of a free atom or molecule in VASP, in several spin states (r²SCAN, r²SCAN+rVV10, PBEsol, RPBE) (1 atoms): 41 s on 16 vCPUs (AMD EPYC).", "r²SCAN single point in VASP, with Bader's charges by critic2 (66 atoms): 186 s on 32 vCPUs (Intel Xeon)."]}